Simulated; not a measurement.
{"formula": "NaY2SbO6", "space_group": "R3", "property": "spin–orbit splittings at the band edges", "method": {"name": "r²SCAN with spin–orbit coupling", "program": "dft", "known_error": "In our tests on 11 semiconductors with no atom heavier than tellurium, r²SCAN's split-off energies were typically 5% under the measured ones (in Carrier and Wei, arXiv:cond-mat/0403409), while its gaps are usually too narrow, and its spin splittings have had only one test against measurement (Sakano et al., arXiv:1205.3005)."}, "notes": ["The bands, and so the gap, were made self-consistent with spin–orbit coupling, with no atom moved.", "Coordinates of k are in the reciprocal axes of the conventional cell.", "The remaining notes are on the crystal's structure and ground state.", "The gap in r²SCAN is typically 20 to 30% too narrow, by our tests."], "values": {"r²SCAN_gap_without_the_coupling_eV": 4.09, "r²SCAN_gap_with_the_coupling_eV": 4.08, "valence_top_at": "near k = (0, 0.33, 1.42)", "conduction_bottom_at": "Γ", "valence_spin_splitting_meV": 13, "conduction_spin_splitting_meV": 0, "conduction_spin_splitting_coefficient_α_eV_Å": "under 0.05"}, "structure": {"cell": {"a": 5.632, "c": 14.843}, "sites": [["Na", "3a", 0, 0, 0], ["Y", "3a", 0, 0, 0.22], ["Y", "3a", 0, 0, 0.7257], ["Sb", "3a", 0, 0, 0.5181], ["O", "9b", 0.0441, 0.3471, 0.1178], ["O", "9b", 0.063, 0.6716, 0.2729]], "relaxed_in": "r²SCAN", "starting_structure": "a calculated one from the Alexandria database"}, "ground_state": {"method": "r²SCAN", "program": "dft", "energy_above_hull_meV_per_atom": 63, "magnetic_order": "none"}, "notes_on_the_results": {"notes": ["Without the coupling, neither edge is a threefold level that lies clear of the other bands, so no split-off energy is given.", "Spins at the valence edge: the band's two branches lie 13 meV apart. The edge is a valley away from the k-points at which time reversal makes them meet, so it has no linear coefficient. Of such points the band comes nearest to the edge at the zone-boundary point k = (0.5, 0, 0.5), 9.2 meV lower, near which its branches part by 2αk, with α of 0.05 eV Å roughly along [1 1 0] and next to nothing across it.", "Spins at the conduction edge: the band's two branches lie within 1 meV of each other. Near Γ they have no splitting that is linear in k, or one with a coefficient under 0.05 eV Å."]}, "run_times": {"this_property": ["r²SCAN+SOC single point with band energies (10 atoms, 4×4×4 k-mesh, with a search for the band edges over many further k-points): 27 s on 16 vCPUs (Intel Xeon)."]}}